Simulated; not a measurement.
{"formula": "LaRu2GeAs", "space_group": "I4mm", "property": "relaxed structure and formation energy", "method": {"name": "r²SCAN", "program": "dft", "known_error": "On compounds other than oxides and halides in our tests, it missed measured formation enthalpies by 0.06 eV per atom and volumes by 1.6% on average. Its competing phases and elements may have used any of our builds. Put on one zero, their energies agreed within 0.13 meV per atom in nine of ten, but about one magnetic run in fifty ended in another state."}, "notes": ["A learned potential took the relaxation's first steps, and DFT finished it. No distortion of lower symmetry was looked for, except any that an order of spins or orbitals brings, so the crystal may be unstable against one.", "The hull is built from a list of measured and predicted phases of these elements, in the same method. Most of those were relaxed by a learned potential and then loosely by DFT, which in a few left the potential's cell as it was.", "In our tests the cohesive energies of 22 transition metals missed by 0.4 eV per atom on average, and a compound carries its elements' errors in proportion.", "The states at the Fermi level are averaged over about 0.1 eV.", "Our list of phases has no other structure of this formula, so none was compared."], "values": {"formation_energy_eV_per_atom": -0.829, "energy_above_hull_meV_per_atom": 15, "cohesive_energy_eV_per_atom": 5.48, "band_gap_eV": 0.0, "states_at_fermi_level_per_eV_per_atom": 0.46, "unenhanced_sommerfeld_coefficient_mJ_per_K2_per_mol_of_atoms": 1.09, "density_g_per_cm3": 8.66, "volume_Å3_per_atom": 18.73, "magnetic_order": "none", "dimensions_of_bonding": 3, "is_polar": true, "nearest_neighbours_Å": {"Ru–As": 2.43, "Ru–Ge": 2.44, "La–As": 3.31}, "neighbours": {"La": "4 As at 3.31 Å, 8 Ru (4 at 3.32 and 4 at 3.37 Å) and 4 Ge at 3.33 Å [1 more As at 3.78 Å]", "Ru": "2 As at 2.43 Å, 2 Ge at 2.44 Å, 4 Ru at 3.01 Å and 4 La (2 at 3.32 and 2 at 3.37 Å)", "Ge": "4 Ru at 2.44 Å, 1 As at 2.80 Å and 4 La at 3.33 Å [1 more La at 3.74 Å]", "As": "4 Ru at 2.43 Å, 1 Ge at 2.80 Å and 4 La at 3.31 Å"}, "lowest_mixture_of_other_formulas": [{"formula": "LaAs", "space_group": "Fm-3m", "share_of_atoms": 0.4, "formation_energy_eV_per_atom": -1.838, "structure_is_from": "the Materials Project"}, {"formula": "Ru2Ge3", "space_group": "Pbcn", "share_of_atoms": 0.333, "formation_energy_eV_per_atom": -0.326, "structure_is_from": "the Materials Project"}, {"formula": "Ru", "share_of_atoms": 0.267}], "energy_above_that_mixture_meV_per_atom": 15}, "structure": {"cell": {"a": 4.259, "c": 10.324}, "sites": [["La", "2a", 0, 0, 0], ["Ru", "4b", 0, 0.5, 0.2472], ["Ge", "2a", 0, 0, 0.3626], ["As", "2a", 0, 0, 0.6337]], "relaxed_in": "r²SCAN", "before_relaxation": {"source": "a calculated one from the Open Quantum Materials Database", "space_group": "I4mm", "cell": {"a": 4.283, "c": 10.358}, "sites": [["La", "2a", 0, 0, 0], ["Ru", "4b", 0, 0.5, 0.2479], ["Ge", "2a", 0, 0, 0.3652], ["As", "2a", 0, 0, 0.6339]]}}, "notes_on_the_results": {"notes": ["Through its 4 As, La shares edges with 4 La, and corners with 4 La (La–As–La 131°). That count leaves out Ru and Ge.", "The formation energy is relative to double hcp La, hcp Ru, diamond Ge and black As (not its usual form).", "No lower state came from starting with parallel spins."]}, "run_times": {"relaxation_and_ground_state": ["The learned potential PET-MAD, first guess at the structure, which DFT may not use (5 atoms): 11 s on 4 vCPUs (AMD EPYC).", "r²SCAN single point, 5 runs (5 atoms): from 7 s (400 k-points, light settings) to 15 s (972 k-points) on 4 vCPUs (AMD EPYC), summing to 59 s.", "r²SCAN relaxation (5 atoms, 400 k-points, 5 steps): 15 s on 4 vCPUs (AMD EPYC).", "r²SCAN single point with band energies (5 atoms, 512 k-points, bands at 210 k-points): 17 s on 4 vCPUs (AMD EPYC).", "Together these used 6.8 vCPU-minutes."]}}